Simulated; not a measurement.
{"formula": "TeBrO3F5", "space_group": "P2_1/c", "property": "Bader charges", "method": {"name": "r²SCAN+rVV10, with Bader's analysis of the density", "program": "our DFT code", "known_error": "In our tests on over 100 crystals, our DFT code's and VASP's mean charges of an element differed by 0.01 e in the median, and by about 0.3 e at most, in perchlorates, where our DFT code's match a calculation with all the electrons."}, "notes": ["Sites are numbered by element in the order of the structure's list, and are given only where an element's atoms differ by 0.05 e or more.", "A Bader charge is not an oxidation state: in a salt it's usually smaller, and in an alloy it also counts how the atoms share the space.", "Our own script averages the atoms' charges, and gives any maximum of the density on a bond between two like atoms of a non-metal or metalloid to those atoms.", "The values leave out spin–orbit coupling.", "The remaining notes are on the crystal's structure and ground state.", "In a crystal of molecules, the gap in r²SCAN+rVV10 was typically 35 to 45% narrower than by G₀W₀ in our tests."], "structure": {"cell": {"a": 5.048, "b": 5.973, "c": 19.235, "beta": 90.88}, "sites": [["Te", "4e", 0.2504, 0.2145, 0.4111], ["Br", "4e", 0.251, 0.1693, 0.7383], ["O", "4e", 0.0616, 0.7215, 0.7579], ["O", "4e", 0.3923, 0.1767, 0.3214], ["O", "4e", 0.3897, 0.165, 0.1844], ["F", "4e", 0.0632, 0.5729, 0.116], ["F", "4e", 0.1028, 0.013, 0.8864], ["F", "4e", 0.1097, 0.2429, 0.4981], ["F", "4e", 0.3901, 0.56, 0.9354], ["F", "4e", 0.4483, 0.6429, 0.5568]], "relaxed_in": "r²SCAN+rVV10", "starting_structure": "a calculated one from the Materials Project"}, "values": {"mean_charges_e": {"Te": 3.78, "Br": 2.11, "O": -0.87, "F": -0.65}, "charges_of_unlike_sites_e": {"O1": -0.84, "O2": -0.99, "O3": -0.8}, "mean_basin_volumes_Å3": {"Te": 7.8, "Br": 13.6, "O": 15.3, "F": 15.4}}, "ground_state": {"method": "r²SCAN+rVV10", "program": "our DFT code", "energy_above_hull_meV_per_atom": 131, "magnetic_order": "none"}, "run_times": {"this_property": ["Our DFT code, r²SCAN+rVV10 single point with Bader charges (40 atoms, 64 k-points): 36 s on 16 vCPUs (Intel Xeon)."]}}